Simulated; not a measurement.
{"formula": "CsAgP2O6", "space_group": "P2_1/c", "property": "orbital make-up of the electronic states", "method": {"name": "r²SCAN, with Löwdin's projections of the states", "program": "our DFT code", "known_error": "In our tests on 61 crystals, our DFT code and VASP agreed within 0.05 eV on a centre and 1 point on a share nine times in ten, but another choice of orbitals often changes a share by 10 to 60% of itself, and typically moves a centre by 0.1 eV, or by 0.3 for an early metal's d and 0.7 for a metal's p."}, "notes": ["Our DFT code projects the states on free atoms' orbitals, made orthogonal by Löwdin's method, and our own script averages over energy, so counts and shares are approximate.", "A shell's centre is the mean energy of the middle 80% of its filled states, over all its element's atoms, and its marks are the means around their 10% and 90% points. Its count includes its share of the bonds, so a formally empty shell has one too.", "Energies are from the valence-band top, and states are counted down to −12 eV, or −17 for Cs 5p. A shell may have gaps between its marks, so its centre is a mean and needn't be a level. Weight in a distant band can pull a mark far out, and the centre too.", "The shares of the highest filled and the lowest empty state are means over any states that are degenerate with them. Those within 0.3 eV can differ, since a flatter band nearby can outweigh that state.", "The empty d shell of Cs isn't projected on, so the other atoms' shares take in part of that weight.", "These states are calculated without spin–orbit coupling, which would split Cs 5p.", "The remaining notes are on the crystal's structure and ground state.", "r²SCAN puts Cu's and Ag's filled d levels too high, so such a compound's gap is typically 0.8 to 1.5 eV too narrow, and can close."], "caution": "Some of these results are doubtful; see the notes after them.", "structure": {"cell": {"a": 6.475, "b": 13.712, "c": 7.501, "beta": 98.35}, "sites": [["Cs", "4e", 0.2377, 0.1591, 0.2446], ["Ag", "4e", 0.3122, 0.0277, 0.6864], ["P", "4e", 0.1823, 0.6385, 0.8682], ["P", "4e", 0.3268, 0.6668, 0.5163], ["O", "4e", 0.0305, 0.1504, 0.5828], ["O", "4e", 0.1625, 0.6684, 0.6581], ["O", "4e", 0.23, 0.6124, 0.3539], ["O", "4e", 0.2952, 0.5436, 0.8977], ["O", "4e", 0.3409, 0.7188, 0.9677], ["O", "4e", 0.459, 0.1423, 0.894]], "relaxed_in": "r²SCAN", "starting_structure": "a calculated one from the Materials Cloud three-dimensional crystals database, as copied in the data set Massive Atomic Diversity"}, "values": {"filled_shells": {"Cs 5p": {"electrons_per_atom": 6.0, "centre_eV": -6.8, "lower_mark_eV": -7.3, "upper_mark_eV": -5.4}, "Ag 4d": {"electrons_per_atom": 9.9, "centre_eV": -1.07, "lower_mark_eV": -2.8, "upper_mark_eV": -0.3}, "P 3p": {"electrons_per_atom": 1.1, "centre_eV": -6.57, "lower_mark_eV": -10.7, "upper_mark_eV": -3.0}, "O 2p": {"electrons_per_atom": 5.0, "centre_eV": -4.01, "lower_mark_eV": -7.8, "upper_mark_eV": -1.7}}, "shares_within_0.3_eV_of_the_valence_band_top_percent": {"Ag 4d": 70, "O 2p": 25, "P 3p": 1, "the rest": 4}, "shares_within_0.3_eV_of_the_conduction_band_bottom_percent": {"O 2p": 5, "Ag 4d": 1, "the rest": 94}, "shares_of_the_highest_filled_state_percent": {"Ag 4d": 67, "O 2p": 28, "P 3p": 1, "the rest": 3}, "shares_of_the_lowest_empty_state_percent": {"O 2p": 3, "Ag 4d": 1, "the rest": 96}}, "ground_state": {"method": "r²SCAN", "program": "our DFT code", "energy_above_hull_meV_per_atom": 0, "magnetic_order": "none"}, "notes_on_the_results": {"notes": ["What a shell has below the lowest energy that is counted, as in the 2s bands of N, O and F, is left out, so its count can be short. That limit may run through a band here, so the marks and centres of P 3p may depend on it.", "The highest energy at which Cs 5p holds most of the states is −6.77 eV, with no empty range between that and the next filled states.", "The rest of the states lies in shells that aren't named, such as most elements' outer s, or in no orbital, as between the atoms. At the conduction-band bottom it is so large that the named shells are a poor description. Most metals' empty p shells aren't projected on, so their neighbours' counts and shares take in part of that weight."]}, "run_times": {"this_property": ["Our DFT code, r²SCAN single point with density of states (40 atoms, 48 k-points, 288-point k-mesh for the density of states): 2.1 min on 16 vCPUs (AMD EPYC)."]}}